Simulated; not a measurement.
{"formula": "PtI3", "space_group": "C2/c", "property": "point defect", "of": {"defect": "Se on I's site", "site": ["I", "8f", 0.1443, 0.0992, 0.1229]}, "method": {"name": "DD-RSH-CAM supercell at one k-point, with the atoms held where r²SCAN+rVV10 left them after a search in PBEsol, and corrected for its size", "program": "VASP 6.6.1, with our DFT code for the band gap and the permittivities, and pydefect 0.10.1 for the correction", "known_error": "Four deep acceptors' levels were 0.4 to 1.2 eV deeper than measured."}, "notes": ["Only the nearest neighbours are listed, so longer bonds may be left out."], "caution": "Some of these results are doubtful; see the notes after them.", "values": {"host_band_gap_eV": 0.97, "stable_charges": [0, -1], "transition_levels": [{"charges": "0/-1", "above_valence_band_eV": 0.65, "below_conduction_band_eV": 0.32}]}, "structure": {"cell": {"a": 6.737, "b": 12.034, "c": 13.333, "beta": 100.94}, "sites": [["Pt", "4c", 0.25, 0.25, 0], ["Pt", "4e", 0, 0.595, 0.25], ["I", "8f", 0.1075, 0.246, 0.6208], ["I", "8f", 0.1314, 0.4348, 0.1382], ["I", "8f", 0.1443, 0.0992, 0.1229]], "relaxed_in": "r²SCAN+rVV10", "starting_structure": "a calculated one from the Materials Project"}, "ground_state": {"method": "r²SCAN+rVV10", "program": "our DFT code", "energy_above_hull_meV_per_atom": 0, "magnetic_order": "none"}, "notes_on_the_results": {"notes": ["Those differ slightly, which adds to the error of any difference between the runs, and can by itself fail a check.", "Charges from +1 to −1 were calculated, in a supercell of 48 atoms whose images lie 11.8 Å apart. There, at one mean-value k-point, away from Γ, VASP relaxed ten defect structures with PBEsol, and then, with r²SCAN+rVV10, the best at each charge that the defect held. A relaxation stops, often at its first step in the second functional, once it is predicted to gain under 4 meV more in the first or 8 meV in the second, and that gain is counted. One that runs out of steps may have up to 50 meV left. The size correction (after Kumagai and Oba) uses a static permittivity of 10 to 24 by axis, from our DFT code's perturbation theory with r²SCAN. That functional gives this crystal a direct gap of only 0.47 eV, so the permittivity is a rough one, from a coarse k-mesh that avoids the points of high symmetry. Of three sites it is on the one that is lowest at a charge of −1, by 0.15 and 0.91 eV in PBEsol. Its other charges were started only there, and on another site its levels may differ.", "VASP then ran DD-RSH-CAM on two of the defect's structures and on the perfect cell, with the atoms held. Those are the states that were stable in r²SCAN or might become so, and the hybrid hasn't tested any other charge. The valence-band top is the perfect cell's highest level, moved by r²SCAN's step from its k-point to the true top, and the gap of 1.0 eV is DD-RSH-CAM's by our DFT code. These values leave out spin–orbit coupling, which narrows the ground state's gap by 0.05 eV. DD-RSH-CAM's share of exact exchange falls from 100% at short range to 7% at long range, which is the inverse of the crystal's electronic permittivity, and is half way between at 0.4 Å. Where a band edge is made of d levels whose shell isn't full, DD-RSH-CAM's gap can be far too wide: by 1 to 3 eV in the monoxides from MnO to NiO (Liu et al., 2020, J. Phys.: Condens. Matter 32, 015502). In our tests it is 0.7 eV too wide in TiO₂, whose shell is empty, and in LiCoO₂, whose cobalt has no moment, it is 6.5 eV where HSE06 gives 4.2.", "As the Fermi level rises through the gap, the defect's charge goes from 0 to −1. (0/−1) lies 0.65 eV above the valence-band top and 0.32 eV below the conduction-band bottom. No positive state was found to be stable in the gap.", "Counting from the valence-band top, the study from r²SCAN+rVV10's energies, in HSE06's gap of 1.0 eV, has (0/−1) at 0.72 eV. That puts (0/−1) 0.28 eV below HSE06's conduction-band bottom.", "At a charge of −1, it has 2 Pt at 2.42 to 2.47 Å, where I had 2 Pt at 2.63 to 2.66 Å. At a charge of 0, with one unpaired electron and 67% of the atoms' spin on one Se, it has 2 Pt at 2.39 to 2.43 Å, where I had 2 Pt at 2.63 to 2.66 Å, and lies 0.3 Å off the site.", "The remaining notes are on the crystal's structure and ground state.", "The ground state's band edges weren't searched for again with spin–orbit coupling, so its gap with that may be too wide.", "In r²SCAN+rVV10, a gap as narrow as this crystal's is often half the real one, or less."]}, "run_times": {"this_property": ["Our DFT code, r²SCAN DFPT permittivity and Born charges with their ground state (16 atoms, 80 k-points, 256-point k-mesh for the density and further k-points of its own for the field's response): 11 min on 16 vCPUs (Intel Xeon).", "Our DFT code, RPA@r²SCAN dielectric matrix at one q-point with its ground state (16 atoms, 3 k-points, 2,214 empty bands, 100 eV screening cutoff): 6.6 min on 16 vCPUs (Intel Xeon).", "Our DFT code, DD-RSH-CAM single point, 2 runs (16 atoms, 30 k-points): 3.1 to 3.5 min each on 32 vCPUs (Intel Xeon).", "Our DFT code, DD-RSH-CAM's screened stand-in single point with band energies (16 atoms, 30 k-points, bands at 8 k-points): 7.1 min on 32 vCPUs (Intel Xeon).", "Our DFT code, r²SCAN single point (16 atoms, 24 k-points): 19 s on 4 vCPUs (AMD EPYC).", "Our DFT code, r²SCAN single point (16 atoms, 80 k-points): 18 s on 16 vCPUs (AMD EPYC).", "Our DFT code, r²SCAN single point with band energies, 2 runs (16 atoms, 50 k-points): 17 s (bands at 30 k-points) and 24 s (bands at 75 k-points) on 16 vCPUs (AMD EPYC).", "Our DFT code, r²SCAN single point with band energies (16 atoms, 45 k-points, bands at 4 k-points): 29 s on 4 vCPUs (Intel Xeon).", "Our DFT code, HSE06 single point with band energies (16 atoms, 30 k-points, bands at 10 k-points): 8.9 min on 32 vCPUs (Intel Xeon).", "Our DFT code, r²SCAN DFPT permittivity and Born charges with their ground state (16 atoms, 24 k-points): 7.6 min on 16 vCPUs (AMD EPYC).", "Our DFT code, r²SCAN DFPT Γ-point phonons with their ground state (16 atoms, 24 k-points): 2.6 min on 16 vCPUs (Intel Xeon).", "pydefect, finite-size charge corrections, 11 runs: 2 s each on 4 vCPUs (AMD EPYC), summing to 22 s.", "Its runs, timed or not, include those on the perfect crystal, and the semilocal search for the defect's structures."]}}